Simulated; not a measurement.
{"material": "Li2AgAl", "space_group": "F-43m (216)", "method": "Plane-wave PAW DFT in our DFT code, on a perfect, fully ordered crystal, which may really be disordered, or stable only at another pressure or temperature. The main method, r²SCAN, relaxed it at 0 K within its space group, and searched its primitive cell for a lower electronic or magnetic state. Its Fermi surface is in r²SCAN, PBEsol, LAK (the meta-GGA of Lebeda, Aschebrock and Kümmel), HSE06 and r²SCAN with spin–orbit coupling, all from that structure and any moments, with no further search. Spin–orbit coupling is left out unless it's named. The interpolated bands were cut into sheets at a row of energies, for a thermal mean at 295 K, and Chambers's formula was summed over the electrons' semiclassical orbits on them, without magnetic breakdown. Except in any section on phonons, the scattering isn't calculated. Every state is assumed to have either the same mean free path λ or the same relaxation time, whose size then cancels from the weak-field Hall coefficient.", "definitions": "The Hall tensor R is that of E = (R B) × J, and is negative for electrons. Its mean is a third of its trace. The Hall density is 1/|eR|, from that mean, and counts the carriers only for a single round pocket. ρλ is the resistivity times an equal path, and its mean is that of the mean conductivity. The Hall mobility is the size of the mean R over the mean resistivity, so in an anisotropic metal it mixes directions. It's left out where the anisotropy is extreme, or puts it above the mobility for every choice of axes. The ballistic conductance is per area of the named plane. x lies along a, y in the plane of a and b, and z at right angles to both.", "tests": "Our tests, as shares of a Hall tensor's largest component (or of 0.5e-10 m³/C, if that is more), for assumed scattering: in the main method, finer meshes and sheets moved about 4,000 metals' tensors at 0 K by a median 0.3%, about one in 100 by over 10%, and the worst by 56%. Our own sum over the triangles stands in for the orbits where the usual sheets failed, where ρλ differs over tenfold between directions, or where the tensors at 0 and 295 K lie very far apart. In PBEsol, VASP with BoltzTraP2 repeated 131 cells of up to 8 atoms within a median 2.5% for equal paths and 5% for equal times, though a tenth were over about 20% off, and the worst 73%. The finer settings moved the mean transverse magnetoresistance at 100 T nm by a median 0.3% of itself and up to 20%, where it's over 0.001%. HSE06's k-mesh is twice as coarse as the others', and neither it nor the phonons' meshes were tested.", "lab_check": "Our Hall coefficients missed their lab check, which was fixed beforehand for equal paths. In 15 nonmagnetic compounds at room temperature, two of them silicides and none an aluminide, the main method's differed from the measured ones by a median 59%, with one sign wrong, and 5 of 14 elements' signs were wrong too. For equal times the compounds' differed by 57%, with no sign wrong. With the phonons' own scattering they differed by 39%, with no sign wrong, in the 14 that gave a value. Most of the measurements are of films or were read off figures, and three doubtful ones were left out. Other studies of three of our worst misses, which we looked for only afterwards, differ from those used by up to tenfold and lie nearer to ours, so these figures may overstate our errors up to twofold.", "series": ["Crystals in F-43m with 1 Al, 1+1 Li and 1 X in the primitive cell: Hall coefficients", "Crystals in F-43m with 1 Ag, 1+1 Li and 1 X in the primitive cell: Hall coefficients"], "doubts": ["Some of these results are doubtful; see the notes after them."], "with_the_phonons'_scattering": {"method": "The linearised Boltzmann equation was solved at 295 K, at each functional's own 0 K lattice and without spin–orbit coupling, with harmonic phonons and their couplings from density-functional perturbation theory. It leaves out thermal expansion, anharmonicity, defects and all other scattering. The mean free path is ρλ over the resistivity, averaged over three axes.", "by_method": {"r²SCAN": {"Hall_coefficient_1e-10_m3_C": 0.911, "resistivity_uohm_cm": 6.62, "mean_free_path_nm": 13.4, "Hall_mobility_cm2_V_s": 14.0, "cell_lengths_A": [6.272, 6.272, 6.272]}, "PBEsol": {"Hall_coefficient_1e-10_m3_C": 0.894, "resistivity_uohm_cm": 6.37, "mean_free_path_nm": 13.8, "Hall_mobility_cm2_V_s": 14.0, "cell_lengths_A": [6.226, 6.226, 6.226]}, "RPBE": {"Hall_coefficient_1e-10_m3_C": 1.09, "resistivity_uohm_cm": 7.41, "mean_free_path_nm": 12.4, "Hall_mobility_cm2_V_s": 15.0, "cell_lengths_A": [6.387, 6.387, 6.387]}}, "the_resistivity's_lab_check": "This method missed its lab check. At room temperature the main method differed from the measured phonon-limited resistivities of 10 compounds by a factor of 1.6 on average (7 too low). Studies of one compound can differ by 70%. It differed from 16 less certain values, most of which include defects' resistance, by a factor of 1.9 on average (15 too low)."}, "Hall_coefficient_at_295_K_for_assumed_scattering_1e-10_m3_C": {"r²SCAN": {"equal_mean_free_paths": 0.615, "equal_relaxation_times": 0.738}, "PBEsol": {"equal_mean_free_paths": 0.611, "equal_relaxation_times": 0.767}, "LAK": {"equal_mean_free_paths": 0.624, "equal_relaxation_times": 0.675}, "HSE06": {"equal_mean_free_paths": 0.616, "equal_relaxation_times": 0.7}, "r²SCAN with spin–orbit coupling": {"equal_mean_free_paths": 0.613, "equal_relaxation_times": 0.737}}, "its_mean_for_equal_paths": {"sign": "All 5 methods with a value have it positive, though they share that assumption.", "range_across_methods_1e-10_m3_C": 0.013, "as_percent_of_their_mean_size": 2.1}, "from_that_mean": {"r²SCAN": {"sign": "as of holes", "Hall_density_1e22_per_cm3": 10.1, "Hall_density_per_atom": 1.56, "Hall_mobility_for_each_nm_of_path_cm2_V_s": 0.693}, "PBEsol": {"sign": "as of holes", "Hall_density_1e22_per_cm3": 10.2, "Hall_density_per_atom": 1.57, "Hall_mobility_for_each_nm_of_path_cm2_V_s": 0.688}, "LAK": {"sign": "as of holes", "Hall_density_1e22_per_cm3": 9.99, "Hall_density_per_atom": 1.54, "Hall_mobility_for_each_nm_of_path_cm2_V_s": 0.705}, "HSE06": {"sign": "as of holes", "Hall_density_1e22_per_cm3": 10.1, "Hall_density_per_atom": 1.56, "Hall_mobility_for_each_nm_of_path_cm2_V_s": 0.695}, "r²SCAN with spin–orbit coupling": {"sign": "as of holes", "Hall_density_1e22_per_cm3": 10.2, "Hall_density_per_atom": 1.57, "Hall_mobility_for_each_nm_of_path_cm2_V_s": 0.689}}, "by_band_in_r²SCAN_for_equal_paths": {"about": "The bands near the Fermi level, upwards in energy, but for those with next to no part. Two that a screw axis sticks together on a face of the zone count as one.", "bands": [{"percent_of_the_conductivity": 13.7, "part_of_the_mean_Hall_coefficient_1e-10_m3_C": 0.453}, {"percent_of_the_conductivity": 43.7, "part_of_the_mean_Hall_coefficient_1e-10_m3_C": 0.432}, {"percent_of_the_conductivity": 42.6, "part_of_the_mean_Hall_coefficient_1e-10_m3_C": -0.269}]}, "magnetoresistance": {"about": "The rise of the resistivity in a field, in % and to no finer than 0.001, for equal paths. It depends only on the field times the path. A mean is over fields and currents along x, y and z. These values have no lab check.", "transverse_mean": {"r²SCAN": {"100 T nm": 0.47, "1000 T nm": 17.0}, "PBEsol": {"100 T nm": 0.47, "1000 T nm": 17.0}, "LAK": {"100 T nm": 0.48, "1000 T nm": 17.0}, "HSE06": {"100 T nm": 0.48, "1000 T nm": 17.0}, "r²SCAN with spin–orbit coupling": {"100 T nm": 0.47, "1000 T nm": 17.0}}, "longitudinal_mean": {"r²SCAN": {"100 T nm": 0.25, "1000 T nm": 8.6}, "PBEsol": {"100 T nm": 0.25, "1000 T nm": 8.7}, "LAK": {"100 T nm": 0.23, "1000 T nm": 8.4}, "HSE06": {"100 T nm": 0.24, "1000 T nm": 8.6}, "r²SCAN with spin–orbit coupling": {"100 T nm": 0.25, "1000 T nm": 8.7}}}, "Fermi_surface": {"r²SCAN": {"rho_lambda_1e-16_ohm_m2": 8.88, "mean_speed_1e5_m_s": 11.0, "ballistic_conductance_1e15_S_m2": {"(001)": 0.85, "(110)": 0.828, "(111)": 0.856}}, "PBEsol": {"rho_lambda_1e-16_ohm_m2": 8.89, "mean_speed_1e5_m_s": 10.4, "ballistic_conductance_1e15_S_m2": {"(001)": 0.85, "(110)": 0.827, "(111)": 0.854}}, "LAK": {"rho_lambda_1e-16_ohm_m2": 8.85, "mean_speed_1e5_m_s": 11.2, "ballistic_conductance_1e15_S_m2": {"(001)": 0.851, "(110)": 0.83, "(111)": 0.86}}, "HSE06": {"rho_lambda_1e-16_ohm_m2": 8.86, "mean_speed_1e5_m_s": 12.1, "ballistic_conductance_1e15_S_m2": {"(001)": 0.852, "(110)": 0.83, "(111)": 0.859}}, "r²SCAN with spin–orbit coupling": {"rho_lambda_1e-16_ohm_m2": 8.9, "mean_speed_1e5_m_s": 11.0, "ballistic_conductance_1e15_S_m2": {"(001)": 0.848, "(110)": 0.826, "(111)": 0.854}}}, "at_0_K": {"Hall_coefficient_1e-10_m3_C": {"r²SCAN": {"equal_mean_free_paths": 0.615, "equal_relaxation_times": 0.735}}, "largest_change_of_a_component_with_finer_meshes_and_sheets_in_r²SCAN": {"equal_mean_free_paths": {"1e-10_m3_C": 0.0, "percent_of_the_largest_component": 0.1}, "equal_relaxation_times": {"1e-10_m3_C": 0.001, "percent_of_the_largest_component": 0.1}}}, "copper_calculated_likewise": {"Hall_coefficient_at_295_K_1e-10_m3_C": {"with_the_phonons'_scattering": {"r²SCAN": -0.399, "PBEsol": -0.389, "RPBE": -0.477}, "equal_mean_free_paths": {"r²SCAN": -0.357, "PBEsol": -0.358, "LAK": -0.35, "HSE06": -0.375}, "equal_relaxation_times": {"r²SCAN": -0.452, "PBEsol": -0.453, "LAK": -0.444, "HSE06": -0.472}}, "transverse_magnetoresistance_at_100_T_nm_percent": {"r²SCAN": 0.027, "PBEsol": 0.027, "LAK": 0.027, "HSE06": 0.028}}, "structure_in_r²SCAN": {"conventional_cell": {"lengths_A": [6.272, 6.272, 6.272], "angles_deg": [90.0, 90.0, 90.0]}, "primitive_vectors_A": [[0.0, 3.136, 3.136], [3.136, 0.0, 3.136], [3.136, 3.136, 0.0]], "fractional_sites": [["Li", 0.0, 0.0, 0.0], ["Li", 0.25, 0.25, 0.25], ["Ag", 0.5, 0.5, 0.5], ["Al", 0.75, 0.75, 0.75]]}, "notes_on_the_results": {"doubts": ["In HSE06 the program warned of a possible lower state, with a gap or unpaired spins, though true metals can get that warning too. None was searched for."]}, "run_times": ["r²SCAN relaxation of the crystal, with a search for lower electronic states, in our DFT code (4 atoms): 68 s on 32 vCPUs (Intel Xeon).", "r²SCAN Fermi sheets at 295 K, with their orbits in a magnetic field, in our DFT code (4 atoms): 101 s on 16 vCPUs (AMD EPYC).", "r²SCAN Fermi sheets at 0 K, with their orbits in a magnetic field, in our DFT code, 2 runs (4 atoms): 14 to 69 s each on 16 vCPUs (AMD EPYC, Intel Xeon).", "PBEsol Fermi sheets at 295 K, with their orbits in a magnetic field, in our DFT code (4 atoms): 94 s on 16 vCPUs (Intel Xeon).", "LAK Fermi sheets at 295 K, with their orbits in a magnetic field, in our DFT code (4 atoms): 58 s on 16 vCPUs (AMD EPYC).", "HSE06 Fermi sheets at 295 K, with their orbits in a magnetic field, in our DFT code (4 atoms): 79 s on 16 vCPUs (Intel Xeon).", "r²SCAN with spin–orbit coupling Fermi sheets at 295 K, with their orbits in a magnetic field, in our DFT code (4 atoms): 93 s on 16 vCPUs (AMD EPYC).", "r²SCAN phonons and their Hall coefficient, in our DFT code (4 atoms): 240 s on 32 vCPUs (Intel Xeon).", "PBEsol relaxation of the crystal, with a search for lower electronic states, in our DFT code (4 atoms): 23 s on 32 vCPUs (Intel Xeon).", "PBEsol phonons and their Hall coefficient, in our DFT code (4 atoms): 143 s on 32 vCPUs (AMD EPYC).", "RPBE relaxation of the crystal, with a search for lower electronic states, in our DFT code (4 atoms): 23 s on 32 vCPUs (AMD EPYC 9755).", "RPBE phonons and their Hall coefficient, in our DFT code (4 atoms): 160 s on 32 vCPUs (AMD EPYC)."]}